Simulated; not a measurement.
{"step": "Si• + HF → Si–F + H", "site": "a dangling bond on Si, backed by three O", "place": "3.1 Å into the amorphous SiO₂ from interface 1, Si(001) under SiO₂", "stack": "SiO₂ on Si(001)", "series": ["a molecule that passivates one dangling bond and frees an H atom (at H139, a dangling bond on Si, backed by three O) in a stack of SiO₂ on Si(001), by the molecule", "the step X• + HF → X–F + H (X is the site's own atom), at the dangling bonds in a stack of SiO₂ on Si(001)"], "model": "The clean cell has 258 atoms and is 12.2 × 12.2 Å in the plane. It repeats 18 Å of Si and 12 Å of amorphous SiO₂, with no vacuum. In the plane the Si has r²SCAN's lattice constant (a = 5.444 Å). The film is one small, fully bonded network of about 2.3 g/cm³, which stands in for the glass. The channel's atoms with one, two and three bonds to O number 2, 6 and 2 at interface 1, and 4, 5 and 2 at interface 2. The cell is one of 48 networks that were annealed by switching bonds under a model of springs, with six H atoms on chosen sorts of site. The learned potential PET-MAD relaxed the lowest, and r²SCAN chose among eight for a low energy, a clean gap, a small field in the channel and a usual density. The cell was aged until 47 anneals and pushes with PET-MAD proposed nothing that r²SCAN put 0.01 eV lower. r²SCAN then relaxed its atoms and its period. A real interface has many local structures, and this is only one.", "method": "Plane-wave PAW DFT in our DFT code, with waves that fade out about a cutoff of 510 eV and end at 561, the one k-point (¼, ¼, ¼) and 0.01 eV of Gaussian smearing. A model of springs sketched routes for this step, with its possible partners and the sides from which they meet. A learned potential followed those, and proposed 4 routes. The meta-GGA r²SCAN took a single point at each one's top, and relaxed the ends of each, with all atoms free in a fixed lattice. It ran a climbing-image nudged elastic band of five inner images on 3 of them, and the one with about the lowest top is given, with a preference for the named bonds and for low ends. The screened hybrid HSE06 then relaxed that route's ends and band again. The values in the double range-separated hybrid HISS and the long-range corrected hybrid LC-ωPBE are single points on HSE06's structures. The values in r²SCAN+rVV10 and the GGA RPBE are single points on r²SCAN's structures. The periodic images of each stage's fitted dipole are removed by this study's own model of layered dielectrics. Every functional's start, top and end were solved with a search for lower electronic states. This is one step at one site of one model, and another mechanism can be lower. The energies have no vibrations, tunnelling or temperature.", "known_errors": "Against 10 measured activation energies of H₂'s reaction with dangling bonds and of the H's loss, with zero-point terms, HSE06 was 0.35 eV off on average (16% of their size). That missed our marks, but beat predicting no change between like cases. The others' mean misses were: HISS 0.36 eV (17%), r²SCAN 0.39 eV (18%). At the Si and Ge of a channel, its barriers counted from H₂ in the gas were on average 0.33 eV too low (21%), and its energies to free an H atom 0.48 eV too high (18%). Some of the measured barriers count from H₂ dissolved in the oxide, which could move that first error by 0.1 eV (6%) either way. Those are all in Si, SiGe, SiC or SiO₂, and no other material's, passivant's or step's energy was checked. In 162 cases drawn at random, a wider search from another seed found a top over 0.1 eV lower in r²SCAN for 11, by up to 1.05 eV (65% of its barrier). In 124 cases, VASP's r²SCAN barrier on the same structures differed by 0.01 eV on average (0.9%). A site alone was relaxed once from the clean stack's structure, with no search for lower forms. ", "notes": ["In r²SCAN another route's end, with the products placed otherwise, lies 0.74 eV under this one's, so the barrier from there is that much higher."], "conventions": "The reaction energy is the end's less the start's. Each is this route's own local minimum, with the reactants or the products side by side, and their lowest form can lie well under it. Atoms keep their numbers in the clean stack, but for added ones and the site's own H, which follow those, and z runs across the layers. Each near atom is given in one periodic image, so a bond may cross the cell's edge. An IAO charge is an atom's charge in our DFT code's intrinsic atomic orbitals.", "bonds_in_HSE06": {"broken": ["F259–H260"], "formed": ["Si138–F259"]}, "barrier_eV": {"HSE06": 0.94, "HISS": 1.03, "LC-ωPBE": 0.93, "r²SCAN": 0.85, "r²SCAN+rVV10": 0.86, "RPBE": 0.8}, "reverse_barrier_eV": {"HSE06": 1.68, "HISS": 1.91, "LC-ωPBE": 1.78, "r²SCAN": 1.61, "r²SCAN+rVV10": 1.62, "RPBE": 1.37}, "reaction_energy_eV": {"HSE06": -0.74, "HISS": -0.88, "LC-ωPBE": -0.85, "r²SCAN": -0.76, "r²SCAN+rVV10": -0.76, "RPBE": -0.58}, "eV over the neutral dangling bond alone and HF in the gas": {"start": {"HSE06": -0.31, "HISS": -0.32, "LC-ωPBE": -0.26, "r²SCAN": -0.44, "r²SCAN+rVV10": -0.57, "RPBE": -0.11}, "top": {"HSE06": 0.63, "HISS": 0.71, "LC-ωPBE": 0.67, "r²SCAN": 0.42, "r²SCAN+rVV10": 0.3, "RPBE": 0.69}, "end": {"HSE06": -1.05, "HISS": -1.2, "LC-ωPBE": -1.11, "r²SCAN": -1.2, "r²SCAN+rVV10": -1.32, "RPBE": -0.68}}, "eV over the neutral passivated site alone and a free H atom": {"start": {"HSE06": 0.77, "HISS": 0.89, "LC-ωPBE": 0.88, "r²SCAN": 0.69, "r²SCAN+rVV10": 0.62, "RPBE": 0.67}, "top": {"HSE06": 1.71, "HISS": 1.92, "LC-ωPBE": 1.81, "r²SCAN": 1.54, "r²SCAN+rVV10": 1.48, "RPBE": 1.46}, "end": {"HSE06": 0.02, "HISS": 0.02, "LC-ωPBE": 0.03, "r²SCAN": -0.07, "r²SCAN+rVV10": -0.14, "RPBE": 0.09}}, "reaction_energy_between_the_separated_parts_eV": {"HSE06": -1.07, "HISS": -1.22, "LC-ωPBE": -1.14, "r²SCAN": -1.13, "r²SCAN+rVV10": -1.18, "RPBE": -0.78}, "agreement_of_the_functionals": {"spread_of_the_barrier": "0.23 eV, or 24% of HSE06's barrier", "all_give_the_reaction_energy_one_sign": true}, "paths": {"HSE06": {"distance_along_it_angstrom": [0.0, 2.32, 4.43, 6.67, 8.96, 10.97, 13.29], "uncorrected_energy_eV": [0.0, 0.08, 0.11, 0.14, 0.94, -0.5, -0.74], "lengths_angstrom": {"Si138–F259": [2.65, 3.25, 3.47, 3.46, 2.08, 1.58, 1.58], "F259–H260": [0.95, 0.93, 0.93, 0.92, 1.28, 2.24, 2.82]}}, "r²SCAN": {"distance_along_it_angstrom": [0.0, 1.87, 4.11, 5.78, 7.56, 9.97, 11.57], "uncorrected_energy_eV": [0.0, 0.07, 0.18, 0.16, 0.85, -0.7, -0.76], "lengths_angstrom": {"Si138–F259": [2.63, 3.56, 3.49, 3.3, 2.11, 1.58, 1.58], "F259–H260": [0.95, 0.94, 0.93, 0.94, 1.28, 2.39, 2.9]}}}, "hydrogen's_vibrations_in_r²SCAN": {"moving_atoms_with_all_others_held": ["H260"], "harmonic_modes_per_cm": {"start": [736, 902, 3264], "top": [229, 503, 1478], "end": [133, 172, 177]}, "note": "The top's unstable mode needs atoms that are held here, so it isn't among these, and the top's zero-point term keeps a mode too many.", "zero_point_energy_to_add_eV": {"barrier": {"H": -0.167, "D": -0.118}, "reverse_barrier": {"H": 0.107, "D": 0.076}, "reaction_energy": {"H": -0.274, "D": -0.194}}}, "rates": {"about": "Estimates as (kT/h) exp(−barrier/kT), with any zero-point term above, and with no entropy or tunnelling. They are for atoms that already lie as at that end, so the supply of a reactant isn't in them. A barrier under 0.15 eV has none, nor has a path with no top between its ends, or an end that is held or that lies over a dip. The isotope ratio is from the harmonic partition functions of the modes above. An error of 0.1 eV is a factor of 18 at 125 °C, and of 6 at 400 °C.", "forward at 125 °C": {"log10_per_second": {"HSE06": 3.1, "HISS": 2.0, "LC-ωPBE": 3.3, "r²SCAN": 4.3, "r²SCAN+rVV10": 4.1, "RPBE": 4.9}, "spread_in_decades": 2.9, "rate_over_that_with_D_for_every_moving_H": 3.2}, "forward at 400 °C": {"log10_per_second": {"HSE06": 7.4, "HISS": 6.7, "LC-ωPBE": 7.4, "r²SCAN": 8.0, "r²SCAN+rVV10": 8.0, "RPBE": 8.4}, "spread_in_decades": 1.7, "rate_over_that_with_D_for_every_moving_H": 1.8}, "reverse at 125 °C": {"log10_per_second": {"HSE06": -9.7, "HISS": -12.6, "LC-ωPBE": -11.0, "r²SCAN": -8.8, "r²SCAN+rVV10": -8.9, "RPBE": -5.8}, "spread_in_decades": 6.8, "rate_over_that_with_D_for_every_moving_H": 0.6}, "reverse at 400 °C": {"log10_per_second": {"HSE06": -0.2, "HISS": -2.0, "LC-ωPBE": -1.0, "r²SCAN": 0.3, "r²SCAN+rVV10": 0.2, "RPBE": 2.1}, "spread_in_decades": 4.1, "rate_over_that_with_D_for_every_moving_H": 0.8}}, "electrons_in_HSE06": {"gap of Si, eV": 1.13, "start": {"iao_charges": {"F259": -0.51, "H260": 0.46, "Si138": 1.39}, "hirshfeld_spins": {"Si138": 0.68}, "localised orbitals over the valence edge of Si": [{"eV": -0.57, "spin": "up", "filling": 1.0, "largest_shares": {"Si138": 0.43, "O176": 0.08}}]}, "top": {"iao_charges": {"F259": -0.45, "H260": 0.16, "Si138": 1.64}, "hirshfeld_spins": {"F259": 0.35, "Si138": 0.26, "H260": 0.23, "O176": 0.08}, "localised orbitals over the valence edge of Si": [{"eV": 1.38, "spin": "down", "filling": 0.0, "largest_shares": {"H260": 0.36, "F259": 0.29, "Si138": 0.14, "O176": 0.08}}]}, "end": {"iao_charges": {"F259": -0.54, "H260": 0.01, "Si138": 1.9}, "hirshfeld_spins": {"H260": 0.88}, "localised orbitals over the valence edge of Si": [{"eV": -2.92, "spin": "up", "filling": 1.0, "largest_shares": {"H260": 0.39}}]}}, "ends_in_HSE06": {"start": [{"atom": "F259", "bonds_angstrom": {"H260": 0.949}}, {"atom": "H260", "bonds_angstrom": {"F259": 0.949}}, {"atom": "Si138", "bonds_angstrom": {"O177": 1.628, "O241": 1.63, "O176": 1.663}, "bond_angles_degrees": [106.5, 107.5, 109.2]}], "end": [{"atom": "F259", "bonds_angstrom": {"Si138": 1.578}}, {"atom": "H260", "bonds_angstrom": {}}, {"atom": "Si138", "bonds_angstrom": {"F259": 1.578, "O241": 1.596, "O177": 1.605, "O176": 1.619}, "bond_angles_degrees": [105.4, 108.2, 109.0, 110.2, 110.2, 113.6]}]}, "near_atoms_in_HSE06_angstrom": {"start": {"H260": [-0.61, -1.47, 1.76], "F259": [-0.72, -0.57, 2.01], "Si138": [1.38, 0.4, 0.71], "O176": [2.31, 1.02, -0.53], "H141": [0.35, -3.17, 0.69], "O241": [2.15, -0.88, 1.37], "O177": [1.29, 1.56, 1.85], "O256": [-0.8, 1.93, -2.15], "O182": [0.26, -0.18, -3.04], "O247": [-1.28, 3.16, 0.09], "O140": [-0.38, -2.99, 1.31], "O207": [1.14, 3.34, -1.11], "Si148": [2.56, 2.51, -1.13], "Si167": [3.17, -1.73, 2.26], "O213": [-3.65, 2.05, 0.79], "Si157": [2.27, 2.32, 2.87], "Si165": [-1.57, -4.1, 1.3], "O197": [-2.89, -3.17, -1.96], "O243": [-2.91, -3.34, 1.73], "O249": [-0.36, 1.02, 4.64], "O181": [-3.5, -1.05, -3.1], "O232": [3.57, 3.31, -0.16], "O208": [3.8, 2.27, 2.3], "H133": [-4.2, 1.31, -2.45], "O253": [4.66, -1.19, 1.97], "O223": [-2.98, -1.85, 3.9], "O246": [-2.94, 1.43, 4.15], "Si152": [-3.86, -2.75, 2.89], "O199": [-5.52, 0.15, 0.79]}, "top, those over 0.1 Å from the start": {"H260": [0.0, 0.0, 0.0], "F259": [-0.47, -0.34, 1.14], "H141": [-0.36, -2.13, 1.46], "O140": [-0.27, -3.07, 1.63]}, "end, those over 0.1 Å from the start": {"H260": [-2.69, -0.74, -0.12], "F259": [0.02, -0.09, 0.33], "H141": [-0.32, -2.13, 1.07], "O140": [-0.3, -2.97, 1.54], "Si165": [-1.5, -4.02, 1.33]}}, "other_routes_in_r²SCAN": ["Its top lies 0.07 eV over the given one's.", "Its top lies 0.22 eV over the given one's."], "run_times": ["r²SCAN relaxation in our DFT code (258 atoms): 66 s on 16 vCPUs (AMD EPYC).", "r²SCAN single point with a search for lower states in our DFT code, 6 runs (257 to 259 atoms): 119 to 388 s each on 16 vCPUs (AMD EPYC, Intel Xeon).", "sketches of the reaction's routes from a model of springs: 6 s on 2 vCPUs (AMD EPYC).", "searches for saddles and their ends with a learned potential, and not DFT (259 atoms): 180 s on one shared H100.", "r²SCAN single point in our DFT code, 4 runs (259 atoms): 137 to 248 s each on 16 vCPUs (Intel Xeon, Intel Xeon 6975P-C).", "r²SCAN relaxation of a reaction's end in our DFT code, 10 runs (257 to 259 atoms): 90 to 318 s each on 16 vCPUs (AMD EPYC, Intel Xeon, Intel Xeon 6975P-C).", "r²SCAN elastic band in our DFT code, 3 runs (259 atoms): 2,078 to 3,974 s each on 32 vCPUs (AMD EPYC, Intel Xeon).", "HSE06 relaxation in our DFT code (258 atoms): 20 s on one H100.", "HSE06 single point with a search for lower states in our DFT code, 2 runs (257 to 258 atoms): 34 to 36 s each on one H200.", "HSE06 relaxation of a reaction's end in our DFT code, 3 runs (258 to 259 atoms): 537 to 1,547 s each on 16 vCPUs (AMD EPYC, Intel Xeon, Intel Xeon 6975P-C).", "HSE06 elastic band in our DFT code (259 atoms): 11,519 s on 32 vCPUs (Intel Xeon).", "HSE06 single point with a search for lower states in our DFT code, 4 runs (258 to 259 atoms): 906 to 1,225 s each on 32 vCPUs (AMD EPYC, Intel Xeon).", "HSE06 relaxation of a reaction's end in our DFT code (257 atoms): 18 s on one H200.", "HISS single point with a search for lower states in our DFT code, 4 runs (258 to 259 atoms): 551 to 2,140 s each on 32 vCPUs (AMD EPYC, Intel Xeon).", "HISS single point with a search for lower states in our DFT code, 2 runs (257 to 258 atoms): 60 to 64 s each on one H200.", "RPBE single point with a search for lower states in our DFT code, 6 runs (257 to 259 atoms): 65 to 221 s each on 16 vCPUs (AMD EPYC, Intel Xeon).", "r²SCAN+rVV10 single point with a search for lower states in our DFT code, 6 runs (257 to 259 atoms): 100 to 418 s each on 16 vCPUs (AMD EPYC, Intel Xeon).", "LC-ωPBE single point with a search for lower states in our DFT code, 4 runs (258 to 259 atoms): 1,465 to 2,571 s each on 32 vCPUs (AMD EPYC).", "LC-ωPBE single point with a search for lower states in our DFT code, 2 runs (257 to 258 atoms): 83 to 89 s each on one H200.", "r²SCAN displacements of hydrogen in our DFT code, 3 runs (259 atoms): 331 to 912 s each on 16 vCPUs (AMD EPYC, Intel Xeon)."]}